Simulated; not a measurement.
{"formula": "Ag2HgSnSe4", "space_group": "Pmn2_1", "property": "point defect", "of": {"defect": "Hg on Sn's site"}, "method": {"name": "HSE06 supercell at one k-point, with the atoms relaxed from where r²SCAN+rVV10 left them after a search in PBEsol, and corrected for its size", "program": "VASP 6.6.1, with our DFT code for the band gap and the permittivities, and pydefect 0.10.1 for the correction", "known_error": "This sort of defect wasn't checked systematically, but donors' levels deeper than 0.1 eV were 0.3 eV from measured ones on average, and anion vacancies' 0.5 eV; those tests had no relaxation in the hybrid and no host whose gap r²SCAN closes."}, "notes": ["Charges from +2 to −2 were calculated, in a supercell of 48 atoms whose images lie 10.3 Å apart. There, at one mean-value k-point, away from Γ, VASP relaxed 29 defect structures with PBEsol, and then, with r²SCAN+rVV10, the best at each charge that the defect held. A relaxation stops, often at its first step in the second functional, once it is predicted to gain under 4 meV more in the first or 8 meV in the second, and that gain is counted. One that runs out of steps may have up to 50 meV left. The size correction (after Kumagai and Oba) uses a static permittivity taken as 12.4 to 16.6 by axis. In our DFT code's perturbation theory with r²SCAN a polar vibration is too near zero in frequency to fix the permittivity, and that vibration is taken as real and very soft. That functional gives this crystal next to no gap, so the permittivity is a rough one, from a coarse k-mesh that avoids the points of high symmetry.", "This Hg has no valence electron left to give once the defect's charge is −2, so at 0 the further holes are on the host's atoms. Only the nearest neighbours are listed, so longer bonds may be left out.", "The remaining notes are on the crystal's structure and ground state.", "r²SCAN+rVV10 puts Cu's and Ag's filled d levels too high, so such a compound's gap is typically 0.6 to 1.1 eV too narrow, and can close."], "caution": "Some of these results are doubtful; see the notes after them.", "values": {"host_band_gap_eV": 0.47, "stable_charges": [0], "transition_levels": []}, "structure": {"cell": {"a": 8.386, "b": 7.45, "c": 7.073}, "sites": [["Ag", "4b", 0.2438, 0.1794, 0], ["Hg", "2a", 0, 0.3518, 0.4695], ["Sn", "2a", 0, 0.6678, 0.9791], ["Se", "2a", 0, 0.3489, 0.8529], ["Se", "2a", 0, 0.6828, 0.3408], ["Se", "4b", 0.2554, 0.1562, 0.3665]], "relaxed_in": "r²SCAN+rVV10", "starting_structure": "a measured one from the Crystallography Open Database"}, "ground_state": {"method": "r²SCAN+rVV10", "program": "our DFT code", "energy_above_hull_meV_per_atom": 14, "magnetic_order": "none"}, "notes_on_the_results": {"notes": ["VASP then relaxed the perfect cell and five of the defect's structures in HSE06, on the same lattice but without dispersion forces. The perfect cell's atoms moved by up to 0.05 Å, which gained 0.09 eV, and the defect's structures were given the same moves beforehand. The valence-band top is the perfect cell's highest level, moved by r²SCAN's step from its k-point to the true top. The gap of 0.47 eV is HSE06's by our DFT code on r²SCAN's structure, plus the 0.04 eV by which relaxing widened it at the cell's k-point. Spin–orbit coupling is left out, and may narrow that gap by up to a few tenths of an eV.", "With r²SCAN+rVV10, VASP also ran the states that are stable or nearly so in a larger supercell, of 96 atoms whose images lie 13.3 Å apart, but at a charge of +2, a carrier that was held in the first cell didn't stay localised there. So they all keep the first cell's energies, of which that state's is less sure than usual.", "The defect is neutral at every Fermi level, with no level found in the gap. No positive state was found to be stable in the gap (though the crossing (+1/0) lies only 0.05 eV inside the valence band). No negative state was found to be stable in the gap (though the crossing (0/−2) lies only 0.04 eV inside the conduction band).", "Counting from the valence-band top, the study from r²SCAN+rVV10's energies, in HSE06's gap of 0.43 eV on r²SCAN's structure, has (+2/0) at 0.01 eV; (0/−2) at 0.38 eV.", "At a charge of 0, it has 2 Se at 2.47 Å, where Sn had 4 Se at 2.54 Å (of which 2 Se are now 3.07 Å away), and lies 1.4 Å off the site, and 2 Se atoms have moved 0.9 Å towards the defect's site, and two Se have formed a bond of 2.39 Å.", "At a charge of −2 it can rearrange, but the best such structure that was found misses being stable by 0.08 eV where it comes nearest: it has 4 Se at 2.59 to 2.65 Å, where Sn had 4 Se at 2.54 Å.", "The defect's own relaxation in HSE06 gained 0.12 eV at +2, 0.07 eV at +1, 0.08 eV at 0, 0.01 eV at −1 and 0.01 eV at −2.", "In r²SCAN+rVV10 the crystal's bands meet or nearly do, so its step to the valence-band top is rough."]}, "run_times": {"this_property": ["Our DFT code, r²SCAN single point, 2 runs (16 atoms): 23 s (24 k-points) and 72 s (200 k-points) on 4 vCPUs (Intel Xeon).", "Our DFT code, r²SCAN single point with band energies (16 atoms, 120 k-points, bands at 127 k-points): 4 s on one H100 GPU.", "Our DFT code, r²SCAN single point with band energies, 2 runs (16 atoms, 120 k-points): 14 s (bands at 20 k-points) and 31 s (bands at 18 k-points) on 16 vCPUs.", "Our DFT code, r²SCAN single point with band energies (16 atoms, 54 k-points, bands at 4 k-points): 40 s on 4 vCPUs (Intel Xeon).", "Our DFT code, HSE06 single point with band energies, 2 runs (16 atoms, 36 k-points): 3.4 min (bands at 4 k-points) and 12 min (bands at 3 k-points) on 16 vCPUs (AMD EPYC).", "Our DFT code, HSE06 single point (16 atoms, 36 k-points): 9.7 min on 16 vCPUs (Intel Xeon).", "Our DFT code, r²SCAN DFPT permittivity and Born charges with their ground state (16 atoms, 3×3×3 k-mesh): 6.3 min on 16 vCPUs (AMD EPYC).", "Our DFT code, r²SCAN DFPT Γ-point phonons with their ground state (16 atoms, 3×3×3 k-mesh): 76 min on 16 vCPUs (AMD EPYC).", "pydefect, finite-size charge corrections, 33 runs: 1 to 4 s each on 4 vCPUs, summing to 72 s.", "Its runs, timed or not, include those on the perfect crystal, and the semilocal search for the defect's structures."]}}